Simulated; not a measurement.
{"subject": "Segregation of W to the coincidence interface of Ir(111) with two sheets of graphene", "series": ["Guests at the coincidence interface of Ir(111) with two sheets of graphene, in which the guest changes", "W at the interfaces of Ir (fcc), in which the other material or the faces that meet changes"], "method": "Plane-wave PAW r²SCAN+rVV10, at a cutoff of 570 eV, with no spin–orbit coupling, zero-point energy or entropy. The periodic cell has 142 sites and one guest for every 0.83 nm² of the interface, 9.8 Å from its images. Its size is fixed, and its second interface, whose atoms are held, is 14.4 Å away across the Ir. The learned potential PET-MAD proposed forms at the interface from 25 starts. r²SCAN+rVV10 relaxed 6 of those forms, mostly the likeliest to be lowest. The perfect crystal, in a cell of 108 sites, was searched likewise. The starts had the guest both on sites and in holes, and an atom that it replaces goes to the perfect crystal. A guest beside a vacancy wasn't tried, and a large one may lie lower there. Nor was it tried on the sites of the C or inside that, where it may lie lower. Relaxations ran to 0.015 eV/Å, looser than the program's default, on 6 k-points with a Gaussian smearing of 0.25 eV. Each energy is a single point on 36 k-points, at a smearing of 0.15 eV, with a search for lower electronic states, extrapolated to no smearing. In those the program solves a few k-points and interpolates to the rest, which isn't its default, and the search's trials take a coarser mesh. The other cells' meshes are about as dense. The other methods are such single points on r²SCAN+rVV10's lowest structures, scaled to their own volume of Ir: rev-vdW-DF2 (390 eV, lengths × 1.0068) and RPBE+D4 (390 eV, lengths × 0.9969). Neighbours are an element's atoms up to 1.25 times as far as its nearest. A segregation energy is a form's energy less that of the guest's lowest form in the perfect crystal, so a negative one means that the interface binds it. Whether the guest would dissolve or precipitate isn't tested.", "known_errors": "In our tests on 6 cases at interfaces, twice the area moved the lowest segregation energy by 0.04 eV on average (8% of the mean size, and at most 0.11 eV), and the change in the work of separation by 0.07 eV on average (8% of the mean size, and at most 0.18 eV). Harder searches on other potentials found a form over 0.05 eV lower, in the bulk or at the interface, in none of 20 random cases, and on the faces in 4 of 20. None of those tests had a compound wire or SiO2. ", "lab_check": "Too few measurements could be compared to pass or fail our segregation energies at interfaces. Against the only one, a loosely measured enthalpy at Al's interface with Al₂O₃, r²SCAN bound the guest too weakly, by 57% of the measured size.", "clean_interface": {"method": "r²SCAN+rVV10", "surface_cells_of_wire_and_partner": [13, 16], "angle_between_their_shortest_lattice_vectors_deg": 13.9, "wire_strain_percent": 0, "partner_principal_strains_percent": [-0.5, -0.5], "wire_thickness_A": 14.4, "partner_thickness_A": 6.8, "wire_atoms_in_a_full_layer": 13, "wire_atoms_added_at_the_interface": 0, "wires_outer_layers": [{"atoms": 13, "spacing_from_the_partners_first_layer_A": 3.46}], "pairs_across_the_interface": {"Ir-C": {"shortest_A": 3.44}}, "work_of_separation_J_m2": 0.58, "work_of_parting_one_layer_within_the_wire_J_m2": 6.01, "found_by": "learned potentials' searches over translations and the number of the wire's atoms, with the lowest forms relaxed in r²SCAN+rVV10. The orientation and termination were chosen, and the interface was kept sharp."}, "in_the_perfect_crystal": [{"form": "in place of Ir", "r²SCAN+rVV10": {"site_without_the_guest": {"neighbours": "12 Ir at a mean 2.71 Å", "Voronoi_volume_A3": 14.1}, "guest_to_neighbours_A": {"Ir": [2.69, 2.69, 2.7, 2.7, 2.7, 2.7, 2.7, 2.7, 2.7, 2.7, 2.7, 2.7]}, "guest_Voronoi_volume_A3": 13.9, "largest_move_of_the_host_A": 0.03, "guest_Bader_charge_e": 1.37, "guest_Hirshfeld_moment_muB": 0.0}, "rev-vdW-DF2": {"guest_Hirshfeld_moment_muB": 0.0}, "RPBE+D4": {"guest_Hirshfeld_moment_muB": 0.0}}], "at_the_interface": [{"form": "in place of Ir, 3.9 Å from the plane", "such_places_per_nm2": 3.63, "r²SCAN+rVV10": {"site_without_the_guest": {"neighbours": "12 Ir at a mean 2.70 Å", "Voronoi_volume_A3": 13.9}, "guest_to_neighbours_A": {"Ir": [2.62, 2.62, 2.62, 2.69, 2.69, 2.69, 2.69, 2.69, 2.69, 2.75, 2.75, 2.75]}, "guest_Voronoi_volume_A3": 13.7, "largest_move_of_the_host_A": 0.06, "guest_Bader_charge_e": 1.44, "guest_Hirshfeld_moment_muB": 0.0, "segregation_energy_eV": -0.4}, "rev-vdW-DF2": {"guest_Hirshfeld_moment_muB": 0.0}, "RPBE+D4": {"guest_Hirshfeld_moment_muB": 0.0}}, {"form": "in place of Ir, 3.9 Å from the plane", "such_places_per_nm2": 3.63, "r²SCAN+rVV10": {"site_without_the_guest": {"neighbours": "12 Ir at a mean 2.70 Å", "Voronoi_volume_A3": 13.9}, "guest_to_neighbours_A": {"Ir": [2.62, 2.62, 2.62, 2.68, 2.69, 2.69, 2.69, 2.69, 2.69, 2.75, 2.75, 2.75]}, "guest_Voronoi_volume_A3": 13.7, "largest_move_of_the_host_A": 0.06, "guest_Bader_charge_e": 1.44, "guest_Hirshfeld_moment_muB": 0.0, "segregation_energy_eV": -0.4}}, {"form": "in place of Ir, 3.9 Å from the plane (the tightest site)", "such_places_per_nm2": 3.63, "r²SCAN+rVV10": {"site_without_the_guest": {"neighbours": "12 Ir at a mean 2.70 Å", "Voronoi_volume_A3": 13.9}, "guest_to_neighbours_A": {"Ir": [2.62, 2.62, 2.62, 2.69, 2.69, 2.69, 2.69, 2.69, 2.69, 2.75, 2.75, 2.75]}, "guest_Voronoi_volume_A3": 13.7, "largest_move_of_the_host_A": 0.07, "guest_Bader_charge_e": 1.44, "guest_Hirshfeld_moment_muB": 0.0, "segregation_energy_eV": -0.4}}, {"form": "in place of Ir, 3.9 Å from the plane", "such_places_per_nm2": 3.63, "r²SCAN+rVV10": {"site_without_the_guest": {"neighbours": "12 Ir at a mean 2.70 Å", "Voronoi_volume_A3": 13.9}, "guest_to_neighbours_A": {"Ir": [2.62, 2.62, 2.62, 2.68, 2.69, 2.69, 2.69, 2.69, 2.69, 2.75, 2.75, 2.75]}, "guest_Voronoi_volume_A3": 13.7, "largest_move_of_the_host_A": 0.08, "guest_Bader_charge_e": 1.44, "guest_Hirshfeld_moment_muB": 0.0, "segregation_energy_eV": -0.4}}, {"form": "in place of Ir, 3.9 Å from the plane", "such_places_per_nm2": 1.21, "r²SCAN+rVV10": {"site_without_the_guest": {"neighbours": "12 Ir at a mean 2.70 Å", "Voronoi_volume_A3": 13.9}, "guest_to_neighbours_A": {"Ir": [2.62, 2.62, 2.62, 2.69, 2.69, 2.69, 2.69, 2.69, 2.69, 2.75, 2.75, 2.75]}, "guest_Voronoi_volume_A3": 13.7, "largest_move_of_the_host_A": 0.03, "guest_Bader_charge_e": 1.44, "guest_Hirshfeld_moment_muB": 0.0, "segregation_energy_eV": -0.4}}, {"form": "in place of Ir, 1.7 Å from the plane (the roomiest site)", "such_places_per_nm2": 3.63, "r²SCAN+rVV10": {"site_without_the_guest": {"neighbours": "9 Ir at a mean 2.70 Å and 9 C at a mean 3.96 Å", "Voronoi_volume_A3": 17.5}, "guest_to_neighbours_A": {"Ir": [2.61, 2.62, 2.62, 2.71, 2.71, 2.71, 2.71, 2.71, 2.71]}, "guest_Voronoi_volume_A3": 17.3, "largest_move_of_the_host_A": 0.07, "guest_Bader_charge_e": 1.23, "guest_Hirshfeld_moment_muB": 0.0, "segregation_energy_eV": 0.52}}], "lowest_form": {"segregation_energy_eV": {"r²SCAN+rVV10": -0.4, "rev-vdW-DF2": -0.36, "RPBE+D4": -0.35}, "agreement": "The methods agree on the sign. In r²SCAN+rVV10, rev-vdW-DF2 and RPBE+D4 the interface binds the guest. They span 0.05 eV, or 13% of the largest."}, "cohesion": {"method": "The cell is parted between its two materials by 13 Å of vacuum, with a dipole correction, and relaxed. The change in the work of separation is the guest's energy on the faces less that in its lowest form at the interface (Rice and Wang's measure), so a positive one strengthens it and a negative one embrittles it. This is ideal brittle parting, with no plasticity, and it matters only as far as the guest gathers there. r²SCAN+rVV10 relaxed 2 of the potential's forms on the faces. The two materials stay joined at the cell's second interface.", "lab_check": "This sort missed its lab check, of the sign of a guest's effect on adhesion. With the guest in the lowest form that counted on either face, r²SCAN (in some cases r²SCAN+rVV10) had the right sign in 12 of 13 cases where it lowers a measured adhesion, and in 6 of 11 where it raises one (3 of 11 before we found values on oxides' faces unsound, and stopped counting them). With the guest kept on the wire's face those were 9 of 13 and 9 of 11. Most of the measurements are loose, and a bare face can be far more reactive than a real one.", "with_the_guest_on_the_face_of_the_wire": {"form": "in place of Ir, 2.1 Å beneath the outermost plane of the face of Ir", "r²SCAN+rVV10": {"site_without_the_guest": {"neighbours": "12 Ir at a mean 2.70 Å", "Voronoi_volume_A3": 13.9}, "guest_to_neighbours_A": {"Ir": [2.62, 2.62, 2.62, 2.69, 2.69, 2.69, 2.69, 2.69, 2.69, 2.75, 2.75, 2.75]}, "guest_Voronoi_volume_A3": 13.7, "largest_move_of_the_host_A": 0.1, "guest_Bader_charge_e": 1.44, "guest_Hirshfeld_moment_muB": 0.0, "change_in_work_function_eV": -0.05, "segregation_energy_eV": -0.4}, "rev-vdW-DF2": {"guest_Hirshfeld_moment_muB": 0.0}, "RPBE+D4": {"guest_Hirshfeld_moment_muB": 0.0}, "change_in_work_of_separation_eV_per_guest": {"r²SCAN+rVV10": 0.0, "rev-vdW-DF2": 0.0, "RPBE+D4": 0.03}, "at_this_coverage": {"r²SCAN+rVV10": {"J_m2": 0.0, "percent_of_the_clean_work": 0.0}}, "agreement": "In r²SCAN+rVV10, rev-vdW-DF2 and RPBE+D4 the value is within 0.05 eV of zero."}, "with_the_guest_on_the_face_of_the_other_material": {"form": "added, 2.3 Å beyond the outermost plane of the face of C", "r²SCAN+rVV10": {"guest_to_neighbours_A": {"C": [2.39, 2.4, 2.98, 2.98]}, "largest_move_of_the_host_A": 0.12, "guest_Bader_charge_e": 0.4, "guest_Hirshfeld_moment_muB": 4.98, "change_in_work_function_eV": -0.3, "segregation_energy_eV": 9.0}, "rev-vdW-DF2": {"guest_Hirshfeld_moment_muB": 4.88}, "RPBE+D4": {"guest_Hirshfeld_moment_muB": 4.9}, "change_in_work_of_separation_eV_per_guest": {"r²SCAN+rVV10": 9.4, "rev-vdW-DF2": 9.59, "RPBE+D4": 9.47}, "at_this_coverage": {"r²SCAN+rVV10": {"J_m2": 1.82, "percent_of_the_clean_work": 313.8}}, "agreement": "The methods agree on the sign. In r²SCAN+rVV10, rev-vdW-DF2 and RPBE+D4 it raises the work of this parting, which isn't the easiest. They span 0.19 eV, or 2% of the largest."}}, "structure": {"about": "The lowest form at the interface, relaxed in r²SCAN+rVV10, in Å, from the guest outwards. The interface is normal to z.", "cell": [[9.488, 2.348, 0.0], [-6.777, 7.043, 0.0], [0.0, 0.0, 21.22]], "atoms": "W 0.00 0.00 0.00; Ir 1.34 -0.77 2.12; Ir 0.00 1.55 2.11; Ir -1.34 -0.77 2.12; Ir -1.34 -2.32 -0.07; Ir 2.69 -0.01 -0.07; Ir -1.34 2.33 -0.08; Ir -2.69 0.01 -0.07; Ir 1.35 2.32 -0.07; Ir 1.34 -2.33 -0.08; Ir 1.35 0.78 -2.27; Ir 0.00 -1.55 -2.27; Ir -1.35 0.78 -2.27; Ir 2.71 1.56 2.11; Ir 0.00 -3.12 2.11; Ir -2.71 1.57 2.11; Ir -2.71 -1.56 -2.28; Ir 0.00 3.13 -2.28; Ir 2.71 -1.56 -2.28; Ir 2.72 -3.14 2.09; Ir 4.08 -0.78 2.09; Ir -4.08 -0.79 2.09; Ir 1.36 3.93 2.08; Ir -2.72 -3.14 2.09; Ir -1.36 3.93 2.09; Ir 4.05 -2.33 -0.08; Ir -4.05 2.33 -0.07; Ir -1.35 -3.91 -2.27; Ir 4.07 0.78 -2.27; Ir -2.71 3.13 -2.27; Ir -4.07 0.78 -2.27; Ir 1.36 -3.91 -2.27; Ir 2.71 3.13 -2.27; Ir 1.35 -0.78 -4.50; Ir -1.35 -0.78 -4.50; Ir 0.00 1.56 -4.50; Ir -5.45 0.00 -0.07; Ir 5.45 0.01 -0.08; Ir 0.00 -3.14 -4.52; Ir 2.72 1.57 -4.51; Ir -2.72 1.57 -4.52; C 0.39 -0.16 5.59; C -0.97 0.23 5.57; C 0.73 -1.52 5.57; C 1.40 0.82 5.60; C -1.31 1.60 5.56; C -1.98 -0.74 5.55; Ir -5.42 1.56 2.09; Ir 5.42 -1.56 -2.27; C -0.29 -2.50 5.55; C 1.06 2.19 5.59; Ir 2.71 -3.13 -4.50; Ir -4.06 -0.78 -4.50; Ir -2.71 -3.13 -4.50; Ir 1.35 3.91 -4.50; Ir 4.06 -0.78 -4.50; Ir -1.35 3.91 -4.50; C -0.29 2.58 5.57; C -1.65 -2.11 5.54; C 2.08 -1.92 5.55; C 2.76 0.43 5.58; C 3.10 -0.94 5.56; C -2.66 2.00 5.54; C -3.34 -0.35 5.54; Ir 0.00 0.00 -6.70; C -3.68 1.02 5.54; C 2.08 3.17 5.57; C 0.05 -3.87 5.54; C -0.63 3.95 5.54; C 3.77 1.41 5.57; C -2.66 -3.09 5.53; C 2.42 -3.29 5.53; C -3.00 3.37 5.53; Ir -6.76 2.37 -0.07; Ir 6.77 -2.37 -0.08; C -4.36 -1.33 5.54; Ir -5.42 1.57 -4.50; Ir 1.36 -2.34 -6.70; Ir 2.71 0.00 -6.70; Ir -1.36 -2.34 -6.70; Ir 1.35 2.35 -6.70; Ir -1.35 2.35 -6.70; Ir -2.71 0.00 -6.70; C 4.45 -1.33 5.54; C -5.04 1.41 5.54; C 5.47 -0.35 5.54; C 4.79 -2.70 5.54; Ir 4.07 -2.34 -6.70; Ir -4.07 2.35 -6.70; C -5.37 2.78 5.54; C -6.05 0.43 5.56; Ir -5.42 0.00 -6.70; Ir 5.42 0.00 -6.70; C -1.02 0.20 8.89; C 0.00 1.18 8.90; C -0.68 -1.17 8.90; Ir -1.36 0.78 -8.87; Ir 0.00 -1.56 -8.87; Ir 1.36 0.78 -8.88; C 1.36 0.78 8.91; C 0.68 -1.57 8.89; C 1.69 -0.59 8.90; C -2.37 0.59 8.87; C -0.34 2.54 8.89; C 7.16 -2.11 5.54; C -1.69 -2.15 8.89; C 2.37 1.76 8.90; C 1.02 -2.94 8.87; Ir 0.00 3.13 -8.87; Ir 2.71 -1.56 -8.87; Ir -2.71 -1.57 -8.87; C 3.05 -0.98 8.89; C -2.71 1.96 8.86; C -1.69 2.94 8.87; C -3.39 -0.39 8.87; C -3.05 -1.76 8.89; C 0.68 3.52 8.90; C 2.03 3.13 8.89; C -1.35 -3.52 8.89; C 0.00 -3.91 8.87; C 3.73 1.37 8.89; C 2.37 -3.33 8.86; C -7.75 2.19 5.55; C 3.39 -2.35 8.87; C 4.07 0.00 8.90; Ir -2.71 3.13 -8.87; Ir 1.36 -3.91 -8.87; Ir -4.07 0.78 -8.87; Ir -1.35 -3.91 -8.87; Ir 4.06 0.78 -8.87; Ir 2.71 3.13 -8.87; Ir 6.78 -2.35 -6.70; Ir -6.78 2.35 -6.70; C -4.07 2.35 8.85; C -4.74 0.00 8.87; C -5.08 1.37 8.86; C 5.42 -0.39 8.89; C 4.74 -2.74 8.87; Ir 5.42 -1.57 -8.87; C 5.76 -1.76 8.89; C -6.44 1.76 8.87; C 7.12 -2.15 8.89"}, "run_times": ["r²SCAN+rVV10 stresses of the perfect crystal, for its lattice, in the DFT code (1 atoms): 8 s on 16 vCPUs (AMD EPYC).", "relaxations with the learned potential PET-MAD, which propose the guest's sites, 3 runs (108 to 142 atoms): 115 to 130 s each on 16 vCPUs (AMD EPYC, Intel Xeon).", "r²SCAN+rVV10 relaxation, 12 runs (108 to 142 atoms): 337 to 2,936 s each on 8 vCPUs (AMD EPYC, AMD EPYC 9755, Intel Xeon).", "r²SCAN+rVV10 single point, with a search for lower electronic states, in the DFT code, 9 runs (108 to 142 atoms): 497 to 2,324 s each on 16 vCPUs (AMD EPYC, Intel Xeon).", "rev-vdW-DF2 stresses of the perfect crystal, for its lattice, in the DFT code (1 atoms): 9 s on 16 vCPUs (AMD EPYC).", "rev-vdW-DF2 single point, with a search for lower electronic states, in the DFT code, 2 runs (108 to 142 atoms): 125 to 227 s each on 16 vCPUs (AMD EPYC).", "rev-vdW-DF2 single point, with a search for lower electronic states, in the DFT code, 3 runs (108 to 142 atoms): 17 to 24 s each on one H200.", "RPBE+D4 stresses of the perfect crystal, for its lattice, in the DFT code (1 atoms): 8 s on 16 vCPUs (AMD EPYC).", "RPBE+D4 single point, with a search for lower electronic states, in the DFT code, 2 runs (108 to 142 atoms): 90 to 205 s each on 16 vCPUs (AMD EPYC).", "RPBE+D4 single point, with a search for lower electronic states, in the DFT code, 3 runs (108 to 142 atoms): 20 to 22 s each on one H200.", "r²SCAN+rVV10 relaxation (142 atoms): 42 s on one H200.", "r²SCAN+rVV10 relaxation, 4 runs (142 to 143 atoms): 1,305 to 10,642 s each on 16 vCPUs (AMD EPYC 9755, Intel Xeon).", "r²SCAN+rVV10 single point, with a search for lower electronic states, in the DFT code (142 atoms): 64 s on one H200.", "r²SCAN+rVV10 single point, with a search for lower electronic states, in the DFT code, 3 runs (142 to 143 atoms): 43 to 191 s each on one H100.", "rev-vdW-DF2 single point, with a search for lower electronic states, in the DFT code, 2 runs (142 to 143 atoms): 26 to 34 s each on one H100.", "RPBE+D4 single point, with a search for lower electronic states, in the DFT code, 2 runs (142 to 143 atoms): 24 to 26 s each on one H100."]}